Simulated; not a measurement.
{"material": "amorphous Si₀.₉Ta₀.₁O₁.₇₆N₀.₂ on InAs", "family": "amorphous insulators on silicon, germanium and other cubic channels", "design": {"channel": "InAs", "host": "Si", "guest": "Ta", "share": 0.1, "nitrogen": 0.1}, "what": "one cell of amorphous Si₀.₉Ta₀.₁O₁.₇₆N₀.₂", "formula": "Ta4N8O68Si35", "method": "Quenched from the melt with the learned potential PET-MAD, which also gave the vibrations, and relaxed with its cell in r²SCAN (our DFT code). The gap with vibrations is from one snapshot, so its difference from the gap at rest is noisy. A gap is at Γ. It passes over one filled level for every 20 anions, and up to as many empty ones that are spread over fewer than ten atoms. The optical permittivity is from r²SCAN in VASP.", "check_against_measurements": {"summary": "This method failed its check, against internal photoemission from one group on 12 channels and photoemission from seven groups on silicon. Between channels, a change in the insulator's conduction edge over the channel's valence edge was 0.68 eV off (root mean square), where 0.5 was allowed and predicting no change gives 0.70. A change of insulator was 0.69 eV off for electrons, against 0.64, and 0.87 for holes, against 0.92. Without silica, both were about twice as far off as predicting no change. Against internal photoemission, the conduction edges of insulators other than silica lay 0.5 eV too low on silicon, on average, and 0.5 eV too high on germanium. Barriers for holes were 0.7 eV too high on average, and Al₂O₃'s and HfO₂'s on silicon 0.9 to 2.3 eV too high. Nine of the alloy channels weren't compared, SiGe among them. The channel's gap, which the barrier for electrons subtracts, is unchecked, as are the density, the permittivity and the bonds.", "properties": {}}, "caveats": ["By our own rule, a cell is partly crystallised if its cations' strongest Bragg peak is over half a perfect crystal's. Glassy ones have 0.15 to 0.4 of it, and some lie between.", "The hybrid's gaps of these glasses can miss those of real films by about 2 eV either way. Silica's is 9.9 eV against a measured 8.9 (Afanas'ev and Stesmans, 2000)."], "quench_ps": 13.8, "partly_crystallised": false, "density_g_cm3": 2.723, "optical_permittivity_zz": 2.323, "gap_ev": {"r2scan": 4.863, "hse06": 5.728, "dielectric_dependent_pbe0": 8.174, "dielectric_dependent_pbe0_with_vibrations": 7.892}, "cations": {"Si": {"anions_around": 3.971, "median_bond_angstrom": 1.629}, "Ta": {"anions_around": 5.0, "median_bond_angstrom": 1.916}}, "largest_force_left_ev_angstrom": 0.058, "structure_from_learned_potential": {"lattice_angstrom": [[12.086, 0.0, 0.0], [0.0, 12.086, 0.0], [0.0, 0.0, 12.086]], "sites_fractional": [["O", 0.9834, 0.8937, 0.5276], ["Si", 0.3482, 0.7535, 0.749], ["N", 0.8777, 0.9764, 0.9064], ["O", 0.0155, 0.1528, 0.8554], ["Si", 0.1143, 0.2538, 0.2895], ["O", 0.1003, 0.9529, 0.8449], ["Ta", 0.8307, 0.8105, 0.9186], ["O", 0.6433, 0.5925, 0.7505], ["Si", 0.4208, 0.8835, 0.9254], ["O", 0.376, 0.2662, 0.5134], ["O", 0.1151, 0.8428, 0.0379], ["Si", 0.6001, 0.3901, 0.0291], ["O", 0.3562, 0.1011, 0.3934], ["Si", 0.3497, 0.0665, 0.0662], ["O", 0.6656, 0.0226, 0.9839], ["O", 0.3192, 0.8157, 0.99], ["Si", 0.1981, 0.4215, 0.7306], ["Si", 0.6138, 0.4699, 0.4999], ["N", 0.6494, 0.4181, 0.3675], ["Ta", 0.1891, 0.6732, 0.3044], ["O", 0.0944, 0.758, 0.3965], ["O", 0.3835, 0.5159, 0.9938], ["O", 0.1026, 0.3015, 0.9885], ["O", 0.9081, 0.3427, 0.8866], ["O", 0.4433, 0.4984, 0.3306], ["Si", 0.7752, 0.1662, 0.1897], ["O", 0.2163, 0.7508, 0.7755], ["O", 0.0337, 0.1931, 0.373], ["Si", 0.0805, 0.8032, 0.5224], ["O", 0.9005, 0.0986, 0.5055], ["O", 0.9163, 0.5483, 0.7008], ["Si", 0.979, 0.5964, 0.0027], ["O", 0.5308, 0.3931, 0.5769], ["O", 0.3474, 0.4916, 0.5237], ["O", 0.7696, 0.2989, 0.2147], ["O", 0.1354, 0.1883, 0.1732], ["O", 0.9669, 0.5017, 0.0921], ["Si", 0.8317, 0.562, 0.592], ["Ta", 0.1136, 0.7986, 0.8829], ["N", 0.2834, 0.3603, 0.1194], ["O", 0.7725, 0.6817, 0.6044], ["Si", 0.683, 0.7101, 0.701], ["Si", 0.227, 0.4065, 0.2431], ["O", 0.2555, 0.4975, 0.8248], ["Si", 0.9027, 0.1742, 0.3979], ["Si", 0.3212, 0.7931, 0.5058], ["O", 0.7367, 0.7813, 0.8002], ["O", 0.5939, 0.7953, 0.6482], ["O", 0.6189, 0.5033, 0.9558], ["O", 0.9757, 0.7795, 0.8311], ["O", 0.1048, 0.3389, 0.7793], ["Si", 0.7762, 0.3073, 0.8877], ["O", 0.4691, 0.2843, 0.3195], ["O", 0.1302, 0.4982, 0.6416], ["Si", 0.9862, 0.0245, 0.8277], ["Si", 0.3612, 0.2356, 0.3853], ["O", 0.0922, 0.6394, 0.9572], ["O", 0.2709, 0.9757, 0.1286], ["O", 0.2046, 0.85, 0.5442], ["O", 0.7019, 0.3827, 0.8009], ["Si", 0.5475, 0.0434, 0.208], ["Si", 0.3939, 0.3787, 0.58], ["O", 0.4809, 0.4616, 0.7984], ["Si", 0.5289, 0.4028, 0.2883], ["Si", 0.2366, 0.8532, 0.0913], ["N", 0.5301, 0.4206, 0.1495], ["N", 0.244, 0.296, 0.335], ["O", 0.5162, 0.0286, 0.5462], ["O", 0.5411, 0.8381, 0.9554], ["O", 0.409, 0.0109, 0.961], ["O", 0.4853, 0.3265, 0.9824], ["O", 0.397, 0.8693, 0.7947], ["O", 0.4038, 0.6562, 0.8211], ["Si", 0.9896, 0.4886, 0.2273], ["Si", 0.4469, 0.0095, 0.4323], ["N", 0.319, 0.6811, 0.4159], ["O", 0.5381, 0.0099, 0.3362], ["O", 0.5412, 0.5867, 0.4885], ["O", 0.8469, 0.1144, 0.2917], ["O", 0.8693, 0.6543, 0.9684], ["Si", 0.1961, 0.254, 0.0708], ["O", 0.0502, 0.6045, 0.2583], ["Si", 0.7862, 0.0739, 0.9571], ["Si", 0.4126, 0.5732, 0.4388], ["O", 0.774, 0.1754, 0.8673], ["Si", 0.4075, 0.4033, 0.0656], ["N", 0.0836, 0.3865, 0.2464], ["Si", 0.0305, 0.2829, 0.8766], ["O", 0.2768, 0.1651, 0.014], ["O", 0.7743, 0.9493, 0.583], ["O", 0.9516, 0.0194, 0.6987], ["O", 0.4388, 0.106, 0.1575], ["Si", 0.9032, 0.9882, 0.5799], ["O", 0.374, 0.7439, 0.6191], ["O", 0.2401, 0.7693, 0.1963], ["Si", 0.633, 0.9004, 0.0337], ["O", 0.871, 0.4697, 0.2891], ["O", 0.0604, 0.7017, 0.6075], ["O", 0.7139, 0.3236, 0.0081], ["N", 0.7477, 0.8278, 0.0434], ["Ta", 0.6244, 0.9503, 0.6314], ["O", 0.306, 0.3595, 0.6802], ["O", 0.8408, 0.2929, 0.4175], ["Si", 0.0235, 0.5737, 0.6176], ["O", 0.9405, 0.5539, 0.5085], ["O", 0.6234, 0.0128, 0.7585], ["Si", 0.7817, 0.3738, 0.3257], ["O", 0.831, 0.1311, 0.0735], ["O", 0.253, 0.5343, 0.2635], ["O", 0.3905, 0.8895, 0.446], ["Si", 0.6128, 0.4842, 0.8223], ["O", 0.7337, 0.4773, 0.5604], ["O", 0.5642, 0.9265, 0.1466], ["Si", 0.3809, 0.5303, 0.8603], ["O", 0.6491, 0.1269, 0.1953]]}, "structure_after_r2scan": {"lattice_angstrom": [[11.804, 0.13, 0.147], [0.13, 12.147, 0.302], [0.147, 0.302, 12.375]], "sites_fractional": [["O", 0.9796, 0.8898, 0.546], ["Si", 0.3535, 0.7575, 0.7456], ["N", 0.8793, 0.9763, 0.9028], ["O", 0.0205, 0.1531, 0.8638], ["Si", 0.1148, 0.2554, 0.2973], ["O", 0.1095, 0.9582, 0.842], ["Ta", 0.8332, 0.8099, 0.9109], ["O", 0.6523, 0.5913, 0.7481], ["Si", 0.4131, 0.8896, 0.9204], ["O", 0.3812, 0.2659, 0.5109], ["O", 0.0985, 0.8488, 0.0368], ["Si", 0.6009, 0.3922, 0.03], ["O", 0.3581, 0.1016, 0.3982], ["Si", 0.3467, 0.0674, 0.0629], ["O", 0.6637, 0.0219, 0.9862], ["O", 0.3028, 0.8239, 0.9822], ["Si", 0.2059, 0.4172, 0.7304], ["Si", 0.6148, 0.4685, 0.4886], ["N", 0.6464, 0.4146, 0.3613], ["Ta", 0.178, 0.677, 0.3071], ["O", 0.0846, 0.7575, 0.4034], ["O", 0.3764, 0.518, 0.9869], ["O", 0.0984, 0.303, 0.9967], ["O", 0.9109, 0.3417, 0.8891], ["O", 0.4361, 0.4945, 0.3285], ["Si", 0.7788, 0.1626, 0.1867], ["O", 0.219, 0.7567, 0.7733], ["O", 0.0358, 0.1849, 0.3781], ["Si", 0.0774, 0.7986, 0.5274], ["O", 0.8906, 0.0888, 0.5017], ["O", 0.9108, 0.5384, 0.6912], ["Si", 0.9912, 0.6034, 0.0089], ["O", 0.5359, 0.3913, 0.5721], ["O", 0.3446, 0.487, 0.5202], ["O", 0.7703, 0.2946, 0.2111], ["O", 0.1359, 0.1951, 0.1832], ["O", 0.9756, 0.509, 0.0992], ["Si", 0.8321, 0.5627, 0.5816], ["Ta", 0.1215, 0.8047, 0.8847], ["N", 0.2789, 0.3683, 0.1257], ["O", 0.7739, 0.6837, 0.5964], ["Si", 0.6897, 0.7103, 0.6987], ["Si", 0.2251, 0.411, 0.2498], ["O", 0.2584, 0.5002, 0.8134], ["Si", 0.9008, 0.1653, 0.3944], ["Si", 0.3224, 0.7893, 0.5032], ["O", 0.746, 0.7777, 0.7924], ["O", 0.5917, 0.7953, 0.6554], ["O", 0.6217, 0.5037, 0.9515], ["O", 0.9851, 0.7837, 0.8293], ["O", 0.1164, 0.335, 0.7894], ["Si", 0.7784, 0.3059, 0.8906], ["O", 0.4712, 0.2817, 0.314], ["O", 0.1323, 0.4865, 0.6387], ["Si", 0.9918, 0.0305, 0.8267], ["Si", 0.3643, 0.2352, 0.3878], ["O", 0.1083, 0.6459, 0.9655], ["O", 0.2604, 0.9774, 0.121], ["O", 0.2023, 0.8476, 0.5384], ["O", 0.7052, 0.3812, 0.8025], ["Si", 0.5501, 0.0362, 0.206], ["Si", 0.3976, 0.3742, 0.5762], ["O", 0.4846, 0.4621, 0.799], ["Si", 0.5262, 0.403, 0.2838], ["Si", 0.2207, 0.8584, 0.0882], ["N", 0.5287, 0.427, 0.1471], ["N", 0.2444, 0.2974, 0.3397], ["O", 0.5185, 0.0243, 0.542], ["O", 0.5315, 0.842, 0.9636], ["O", 0.3987, 0.0155, 0.9542], ["O", 0.4846, 0.3305, 0.9898], ["O", 0.3991, 0.8712, 0.7925], ["O", 0.4094, 0.6584, 0.8185], ["Si", 0.9858, 0.4933, 0.2325], ["Si", 0.4507, 0.0059, 0.4319], ["N", 0.3148, 0.682, 0.4154], ["O", 0.5411, 0.006, 0.3335], ["O", 0.5389, 0.5844, 0.4738], ["O", 0.8526, 0.1104, 0.288], ["O", 0.8789, 0.6571, 0.9673], ["Si", 0.1956, 0.262, 0.0799], ["O", 0.0389, 0.6101, 0.2639], ["Si", 0.788, 0.0716, 0.9601], ["Si", 0.4076, 0.5701, 0.432], ["O", 0.7744, 0.176, 0.8716], ["Si", 0.4043, 0.4099, 0.0668], ["N", 0.0795, 0.3897, 0.2573], ["Si", 0.0359, 0.2812, 0.8844], ["O", 0.2798, 0.1771, 0.0209], ["O", 0.7746, 0.9537, 0.6154], ["O", 0.962, 0.0355, 0.6983], ["O", 0.4379, 0.0947, 0.1522], ["Si", 0.9044, 0.9909, 0.5929], ["O", 0.3763, 0.7454, 0.6178], ["O", 0.2267, 0.7733, 0.1943], ["Si", 0.6293, 0.898, 0.0338], ["O", 0.862, 0.4689, 0.2858], ["O", 0.0643, 0.6932, 0.6117], ["O", 0.7158, 0.3215, 0.0094], ["N", 0.7455, 0.8209, 0.0325], ["Ta", 0.6167, 0.9511, 0.6448], ["O", 0.316, 0.3531, 0.682], ["O", 0.8368, 0.2837, 0.4098], ["Si", 0.0255, 0.5665, 0.615], ["O", 0.9487, 0.5576, 0.5041], ["O", 0.5942, 0.0091, 0.7676], ["Si", 0.7783, 0.3669, 0.3185], ["O", 0.8343, 0.1247, 0.0725], ["O", 0.245, 0.5384, 0.2701], ["O", 0.3949, 0.8864, 0.4446], ["Si", 0.6173, 0.4847, 0.8222], ["O", 0.7363, 0.4818, 0.5443], ["O", 0.5709, 0.9197, 0.1514], ["Si", 0.3815, 0.5323, 0.8558], ["O", 0.6507, 0.1223, 0.1917]]}, "run_times": ["r²SCAN and HSE06 on the channel's crystal in our DFT code (8 atoms): 52 s on 16 vCPUs (AMD EPYC).", "melt, quench and vibrations of the glass with PET-MAD, 6 runs (115 atoms): 2,370 to 4,252 s each on 4 vCPUs (AMD EPYC).", "r²SCAN relaxation of the glass in our DFT code, 6 runs (115 atoms): 132 to 365 s each on 16 vCPUs (AMD EPYC, Intel Xeon).", "levels of the glass in our DFT code, once with HSE06 and twice with dielectric-dependent PBE0, 6 runs (115 atoms): 312 to 806 s each on 16 vCPUs (AMD EPYC, Intel Xeon).", "melt and quench of the insulator on the channel with PET-MAD, 10 runs (271 atoms): 1,083 to 1,576 s each on 16 vCPUs (AMD EPYC).", "r²SCAN relaxation of the stack in our DFT code, 10 runs (271 atoms): 432 to 842 s each on 16 vCPUs (AMD EPYC, Intel Xeon)."]}